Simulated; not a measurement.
{"material": "amorphous ZnSnO₃", "defect": "Y in place of Sn", "method": "These results are calculated by density functional theory, in the hybrid HSE06 unless a key names another functional. The film is modelled by 6 periodic cells, with no surface, which were chosen from 8 for a low energy and a wide gap. First the learned potential PET-MAD-S 1.6 quenched them from the melt at about 60 K/ps, with springs to keep hot anions from pairing. r²SCAN then aged each by keeping whichever of over 100 local disturbances lowered it, and r²SCAN+rVV10 relaxed it to zero stress. Plain r²SCAN then relaxed its atoms once more. Each site is a random Sn atom of a cell. The film only relaxes about the defect, and isn't melted or annealed with it, so an impurity that was there during growth may be bonded otherwise. Our plane-wave PAW DFT code relaxed each charge at fixed volume and spin, first in r²SCAN (500 eV) from distorted starts and from the neighbouring charges' structures, and then in HSE06 (450 eV) from the best of those, at the k-point (¼, ¼, ¼), with Γ too for the band edges. Spin–orbit coupling and zero-point motion are left out. Charged cells have Kumagai and Oba's correction, and vertical levels that of Gake et al., both in our own code, with the film's dielectric constants from perturbation theory in r²SCAN, at Γ in one to three of its cells.", "known_error": "In our tests, mostly on vacancies, H and main-group guests in oxides and nitrides, a site's thermodynamic level in HSE06 moved by 0.05 eV in VASP at the same structures (root mean square), by 0.2 in a cell four times as large, and by 0.2 with 60% more starts, which moved a mean of six sites by 0.1. Most hardly moved, and a few by 1 eV or more. Those starts moved HSE06's vertical levels by 0.4 eV, and formation energies in both HSE06 and r²SCAN by 0.2, apart from two sites in Si₃N₄. Where we compared them, HSE06's gaps of such cells lay from about 1.5 eV under measured ones (SiO₂ and AlN) to about 1 over (Nb₂O₅), so whether a level near an edge is in a real film's gap isn't settled.", "check_against_measurements": "In HSE06, eleven vertical levels in amorphous oxides were 0.9 eV from measured absorption, photoemission and detrapping energies (root mean square), which misses our bar of 0.6, though an absorption also has the attraction that these leave out. The error in a change was 1.2 eV, against 2.1 for predicting none. HSE06's thermodynamic levels in two silicate glasses failed against redox potentials in melts: under 80% of pairs were in order, and changes were worse than predicting none. A melt compensates each charge and these cells don't, and the errors follow the defect's charge, by about 1 eV for each unit.", "definitions": "A level is the Fermi level at which two relaxed charges are equal in energy, whatever barrier lies between them. A vertical level keeps the atoms of its first charge, and has no attraction between electron and hole. Each method's edges are its own highest filled and lowest empty levels of the same cell with nothing added. They can be tail states, and they and the film's own traps can lie on the miscoordinated atoms that a fast quench leaves. U is the level at which a charge gains an electron less that at which it loses one. It is given only at sites where every carrier is on or beside the defect, and the spin on the Y changes in both steps with no bond between anions made or broken, so its mean needn't be the difference of the mean levels. A carrier counts as spread if under about half of it lies in a sphere of 15 atoms' volume. So small a cell can't hold a shallow, hydrogen-like state. A state with no unpaired electron is spin-restricted. Each method has its own state of each charge, which is the lowest that it found, except that one with a spread carrier has to be 0.7 eV lower to count, and one with a carrier trapped elsewhere 0.5 eV. Charges that weren't tried can be lower, as the film itself can trap further carriers. A bond is any contact within 0.45 Å of the covalent radii's sum that no third atom bridges at over 80°. Formation energies have the Fermi level at the method's own valence edge, and exchange atoms with hcp Y and grey Sn. They leave out what the glass itself gained, where undoing the defect shows a gain. If the Y held all the change, its formal valence would be the charge plus 4. An atom's spin or share is that in its Voronoi cell.", "charges_tried": ["0", "−1"], "site": "2 of 6", "place_angstrom": [2.15, 10.49, 6.96], "bonds_of_the_Sn_that_was_there_in_r2scan": "O at 1.98, O at 2.00, O at 2.00, O at 2.03, O at 2.12 Å", "the_host_cells_atoms_by_number_of_bonds_in_r2scan": {"O": {"3": 45, "4": 18}, "Sn": {"5": 6, "6": 15}, "Zn": {"3": 1, "4": 16, "5": 4}}, "structure_before_relaxing_made_from_the_r2scan_host": {"lattice_angstrom": [[10.832, 0.157, 0.045], [0.161, 10.828, 0.126], [0.05, 0.124, 10.786]], "positions_angstrom": {"O1": [7.28, -0.57, 0.47], "O2": [10.28, 3.53, 4.04], "O3": [2.62, 6.85, 2.33], "O4": [10.74, 2.54, 8.62], "O5": [5.34, 1.03, 0.39], "O6": [4.28, 2.23, 5.21], "O7": [0.46, 10.65, 7.97], "O8": [9.92, 6.3, 5.51], "O9": [4.39, 8.04, 4.31], "O10": [1.92, 6.47, 4.87], "O11": [2.83, 9.47, 8.55], "O12": [0.17, 2.83, 1.3], "O13": [7.66, 4.17, 1.11], "O14": [9.12, 6.74, 0.62], "O15": [7.57, 5.59, 3.53], "O16": [1.75, 1.35, 4.8], "O17": [0.41, 8.41, 3.28], "O18": [4.75, 5.29, 4.32], "O19": [4.87, 3.87, 10.19], "O20": [6.71, 4.65, 6.32], "O21": [9.94, 0.94, 10.78], "O22": [2.7, 4.18, 1.03], "O23": [7.06, 5.13, 9.09], "O24": [1.08, 6.51, 10.76], "O25": [10.76, 5.83, 2.49], "O26": [5.93, 1.9, 8.03], "O27": [9.7, 0.95, 5.51], "O28": [4.84, 3.27, 2.33], "O29": [9.82, 4.44, -0.44], "O30": [8.26, 7.7, 7.91], "O31": [2.02, 3.95, 3.64], "O32": [3.64, 6.99, 9.78], "O33": [3.99, 10.4, 5.9], "O34": [1.18, 4.23, 6.24], "O35": [2.93, 9.92, 3.08], "O36": [1.48, 7.09, 7.54], "O37": [-1.18, 8.91, 6.09], "O38": [4.21, 9.32, 0.66], "O39": [2.71, 1.56, 2.23], "O40": [9.89, 5.79, 8.17], "O41": [9.67, 9.1, 1.05], "O42": [6.54, 8.41, 2.37], "O43": [10.62, 8.41, 9.11], "O44": [4.95, 7.73, 7.36], "O45": [5.39, 0.21, 3.29], "O46": [6.78, 7.31, 10.35], "O47": [8.55, 10.86, 8.56], "O48": [5.07, 6.04, 1.7], "O49": [1.81, 4.07, 9.32], "O50": [3.94, 4.8, 7.3], "O51": [1.45, 9.39, 5.44], "O52": [8.63, 10.2, 3.62], "O53": [1.51, 9.02, 11.17], "O54": [6.7, 10.35, 6.12], "O55": [0.16, 11.2, 2.95], "O56": [2.75, 1.19, 10.45], "O57": [2.77, 1.43, 7.46], "O58": [6.71, 7.42, 5.26], "O59": [8.24, 1.8, 1.86], "O60": [7.07, 2.43, 4.32], "O61": [7.81, 2.42, 9.65], "O62": [5.51, -0.72, 8.87], "O63": [8.64, 2.92, 6.92], "Sn64": [5.4, 8.87, 5.83], "Sn65": [10.45, 10.08, 4.61], "Sn66": [9.1, 2.76, 0.29], "Sn67": [3.53, 0.73, 3.95], "Sn68": [3.55, 4.93, 2.71], "Sn69": [5.7, 10.12, 1.67], "Sn70": [0.89, 2.21, 3.1], "Sn71": [9.3, 10.88, 1.84], "Sn72": [7.09, 3.52, 8.0], "Sn73": [5.95, 6.79, 3.45], "Sn74": [2.37, 8.17, 3.92], "Sn75": [1.81, 7.9, 9.37], "Sn76": [9.7, 1.3, 7.5], "Sn77": [0.85, 4.44, 0.28], "Sn78": [6.75, 0.69, 9.56], "Sn79": [0.47, 5.12, 4.43], "Sn80": [0.2, 7.51, 1.44], "Sn81": [3.96, 2.6, 11.47], "Sn82": [10.29, 7.51, 7.21], "Sn83": [8.54, 6.44, 9.51], "Zn84": [8.84, 2.72, 4.95], "Zn85": [5.46, 8.07, 9.18], "Zn86": [2.52, 2.88, 5.98], "Zn87": [5.37, 5.97, 6.77], "Zn88": [6.1, 5.05, 0.19], "Zn89": [3.61, 4.97, 9.21], "Zn90": [3.83, 7.4, 0.88], "Zn91": [5.63, 3.63, 4.93], "Zn92": [4.76, 1.12, 6.81], "Zn93": [10.32, 10.14, 9.84], "Zn94": [1.72, 2.03, 9.06], "Zn95": [7.82, 8.21, 0.88], "Zn96": [8.82, 5.42, 2.09], "Zn97": [2.51, 5.79, 6.59], "Zn98": [2.32, 10.43, 1.28], "Zn99": [7.88, -1.35, 7.1], "Zn100": [8.05, 5.95, 5.42], "Zn101": [3.93, 10.55, 9.74], "Zn102": [11.06, 4.34, 8.01], "Zn103": [6.79, 3.03, 2.44], "Zn104": [7.26, 11.3, 4.49], "Y105": [2.15, 10.49, 6.96]}}, "gap_in_hse06_ev": 2.52, "gap_in_r2scan_ev": 1.28, "levels": [{"charges": "0/−1", "above_valence_edge_in_hse06_ev": 0.75, "below_conduction_edge_in_hse06_ev": 1.76, "above_valence_edge_in_r2scan_ev": 0.07, "notes_on_hse06": ["Here the spin changes on the atoms beside the Y, and hardly on the Y itself."]}], "vertical_levels": [{"from_charge": "0", "to_charge": "−1", "above_valence_edge_in_hse06_ev": 2.27, "below_conduction_edge_in_hse06_ev": 0.24}], "states_in_hse06": [{"charge": "0", "unpaired_electrons": 1, "carriers": "on or beside the defect", "lowest_of_the_charges_tried_at_fermi_levels": "below 0.75 eV", "formation_energy_in_r2scan_ev": -3.39, "bonds_of_the_added_Y": "O at 2.14, O at 2.15, O at 2.19, O at 2.23, O at 2.28, O at 2.60 Å", "atoms_with_most_spin": [{"atom": "O7", "spin": 0.51, "from_the_added_atom_angstrom": 2.2, "bonds": "Sn at 2.00, Zn at 2.03, Y at 2.23 Å"}, {"atom": "O4", "spin": 0.39, "from_the_added_atom_angstrom": 3.6, "bonds": "Zn at 1.94, Sn at 1.99, Zn at 2.00 Å"}], "other_minima": [{"uncorrected_energy_over_this_in_hse06_ev": 0.2, "unpaired_electrons": 1}], "unpaired_electrons_tried_in_either_method": [1], "starts": {"HSE06": 3, "r²SCAN": 10}, "largest_force_ev_per_angstrom": 0.04, "relaxed_positions_of_atoms_that_moved_over_0.15_angstrom": {"O1": [7.16, -0.47, 0.54], "O4": [10.8, 2.39, 8.51], "O5": [5.12, 0.93, 0.35], "O7": [0.38, 10.84, 8.32], "O11": [2.72, 9.45, 8.66], "O17": [0.44, 8.4, 3.12], "O19": [4.79, 3.74, 10.16], "O23": [7.05, 5.16, 9.25], "O29": [9.88, 4.24, -0.52], "O30": [8.29, 7.58, 7.62], "O32": [3.56, 6.88, 9.73], "O35": [3.17, 9.91, 2.83], "O37": [-0.94, 9.01, 6.18], "O38": [4.43, 9.05, 0.38], "O46": [6.91, 7.72, 10.05], "O47": [8.38, 10.82, 8.54], "O51": [1.56, 9.42, 5.14], "O53": [1.33, 9.06, 11.15], "O56": [2.54, 1.16, 10.6], "O62": [5.28, -0.44, 8.7], "Sn69": [5.51, 10.05, 1.69], "Sn74": [2.41, 8.17, 3.76], "Sn76": [9.5, 1.23, 7.54], "Sn80": [0.05, 7.48, 1.38], "Sn83": [8.46, 6.59, 9.4], "Zn85": [5.31, 8.35, 9.19], "Zn87": [5.42, 6.06, 6.88], "Zn88": [6.06, 4.74, 0.28], "Zn90": [3.89, 7.23, 0.79], "Zn91": [5.63, 3.65, 5.1], "Zn93": [10.48, 10.1, 10.03], "Zn98": [1.87, 10.56, 1.44], "Zn101": [3.75, 10.56, 9.86]}}, {"charge": "−1", "unpaired_electrons": 0, "lowest_of_the_charges_tried_at_fermi_levels": "above 0.75 eV", "formation_energy_in_r2scan_ev": -3.33, "correction_included_in_hse06_ev": 0.12, "bonds_of_the_added_Y": "O at 2.13, O at 2.14, O at 2.17, O at 2.21, O at 2.32, O at 2.67 Å", "unpaired_electrons_tried_in_either_method": [0], "starts": {"HSE06": 2, "r²SCAN": 8}, "largest_force_ev_per_angstrom": 0.03, "relaxed_positions_of_atoms_that_moved_over_0.15_angstrom": {"O1": [7.14, -0.43, 0.55], "O3": [2.77, 6.78, 2.3], "O5": [5.09, 0.93, 0.33], "O7": [0.34, 10.61, 8.21], "O11": [2.76, 9.41, 8.69], "O17": [0.44, 8.41, 3.1], "O26": [5.96, 2.05, 8.03], "O27": [9.85, 0.93, 5.57], "O30": [8.26, 7.6, 7.62], "O32": [3.53, 6.87, 9.73], "O35": [3.19, 9.91, 2.8], "O37": [-0.98, 8.94, 6.1], "O38": [4.44, 9.05, 0.35], "O41": [9.52, 9.12, 1.02], "O43": [10.45, 8.24, 9.15], "O46": [6.93, 7.74, 10.05], "O47": [8.39, 10.86, 8.55], "O48": [5.18, 5.96, 1.65], "O51": [1.57, 9.44, 5.11], "O53": [1.3, 9.07, 11.13], "O54": [6.8, 10.27, 6.04], "O55": [0.26, 11.16, 2.82], "O56": [2.52, 1.18, 10.59], "O59": [8.31, 1.84, 2.0], "O62": [5.27, -0.41, 8.68], "Sn69": [5.47, 10.06, 1.69], "Sn74": [2.42, 8.18, 3.75], "Sn80": [0.01, 7.49, 1.37], "Sn83": [8.52, 6.64, 9.43], "Zn85": [5.32, 8.38, 9.2], "Zn87": [5.45, 6.08, 6.92], "Zn88": [6.08, 4.76, 0.24], "Zn90": [3.9, 7.22, 0.77], "Zn91": [5.65, 3.65, 5.1], "Zn92": [4.68, 1.11, 6.99], "Zn95": [7.69, 8.29, 0.86], "Zn98": [1.86, 10.57, 1.42], "Zn101": [3.74, 10.58, 9.86]}}]}